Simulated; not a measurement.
{"formula": "La6In2ON", "space_group": "Fm-3m", "property": "orbital make-up of the electronic states", "method": {"name": "r²SCAN+rVV10, with Löwdin's projections of the states", "program": "our DFT code", "known_error": "In our tests on 61 crystals, our DFT code and VASP agreed within 0.05 eV on a centre and 1 point on a share nine times in ten, but another choice of orbitals often changes a share by 10 to 60% of itself, and typically moves a centre by 0.1 eV, or by 0.3 for an early metal's d and 0.7 for a metal's p."}, "notes": ["Our DFT code projects the states on free atoms' orbitals, made orthogonal by Löwdin's method, and our own script averages over energy, so counts and shares are approximate.", "A shell's centre is the mean energy of the middle 80% of its filled states, over all its element's atoms, and its marks are the means around their 10% and 90% points. Its count includes its share of the bonds, so a formally empty shell has one too.", "What a shell has below the lowest energy that is counted, as in the 2s bands of N, O and F, is left out, so its count can be short.", "Energies are from the Fermi level, and states are counted down to −12 eV, or −17 for In 5s. A shell may have gaps between its marks, so its centre is a mean and needn't be a level. Weight in a distant band can pull a mark far out, and the centre too.", "Densities of states are of both spins, and are converged to about 5%, except beside narrow peaks and in dips. Those at the Fermi level are averaged over about 0.1 eV, so beside a steep edge they take in its tail.", "The rest of the states lies in shells that aren't named, such as most elements' outer s, or in no orbital, as between the atoms. Most metals' empty p shells aren't projected on, so their neighbours' counts and shares take in part of that weight.", "The d shell of La is wide enough to take in part of the neighbours' states, so its weight in the filled states and at the Fermi level can be too high.", "The f shell of La is empty in the free atom, so its count is mixed in from other states, and its weight in the filled states and at the Fermi level depends much on the projection.", "These states are calculated without spin–orbit coupling, which would split In 5p."], "values": {"filled_shells": {"La 5d": {"electrons_per_atom": 1.9, "centre_eV": -1.76, "lower_mark_eV": -5.3, "upper_mark_eV": -0.3}, "La 4f": {"electrons_per_atom": 0.1, "centre_eV": -2.12, "lower_mark_eV": -5.0, "upper_mark_eV": -0.2}, "In 5s": {"electrons_per_atom": 1.2, "centre_eV": -5.24, "lower_mark_eV": -5.6, "upper_mark_eV": -4.6}, "In 5p": {"electrons_per_atom": 2.2, "centre_eV": -1.26, "lower_mark_eV": -2.0, "upper_mark_eV": -0.6}, "O 2p": {"electrons_per_atom": 4.7, "centre_eV": -5.28, "lower_mark_eV": -5.6, "upper_mark_eV": -3.9}, "N 2p": {"electrons_per_atom": 3.8, "centre_eV": -3.2, "lower_mark_eV": -4.2, "upper_mark_eV": -2.9}}, "states_at_the_fermi_level_per_eV_per_atom": 0.4, "mean_states_per_eV_per_atom_in_ranges_from_the_fermi_level": {"−1.5 to 0 eV": 0.75, "−0.3 to 0 eV": 0.51, "0 to 0.3 eV": 0.4, "0 to 1.5 eV": 1.05}, "shares_at_the_fermi_level_percent": {"La 5d": 82, "La 4f": 9, "In 5p": 4, "O 2p": 1, "N 2p": 1, "the rest": 4}, "states_at_the_fermi_level_per_eV_per_atom_of_its_element": {"La 5d": 0.55, "La 4f": 0.06, "In 5s": 0.001, "In 5p": 0.084, "O 2p": 0.024, "N 2p": 0.022}}, "structure": {"cell": {"a": 10.176}, "sites": [["La", "24e", 0.252, 0, 0], ["In", "8c", 0.25, 0.25, 0.25], ["O", "4a", 0, 0, 0], ["N", "4b", 0.5, 0.5, 0.5]], "relaxed_in": "r²SCAN+rVV10", "starting_structure": "a calculated one from the Open Quantum Materials Database"}, "ground_state": {"method": "r²SCAN+rVV10", "program": "our DFT code", "energy_above_hull_meV_per_atom": 0, "magnetic_order": "none"}, "notes_on_the_results": {"notes": ["Within 1.5 eV of the Fermi level the density of states, per eV and atom and averaged over about 0.1 eV, is highest (1.85) at +1.20 eV. Within 1.5 eV of the Fermi level it is lowest (0.35) at +0.10 eV."]}, "run_times": {"this_property": ["Our DFT code, r²SCAN+rVV10 single point with density of states (10 atoms, 6×6×6 k-mesh, 11×11×11 k-mesh for the density of states): 16 s on 16 vCPUs (AMD EPYC)."]}}